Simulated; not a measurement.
{"formula": "La2Ir2Al3", "space_group": "C2/m", "property": "Bader charges", "method": {"name": "r²SCAN, with Bader's analysis of the density", "program": "our DFT code", "known_error": "In our tests on over 100 crystals, our DFT code's and VASP's mean charges of an element differed by 0.01 e in the median, and by about 0.3 e at most, in perchlorates, where our DFT code's match a calculation with all the electrons."}, "notes": ["Sites are numbered by element in the order of the structure's list, and are given only where an element's atoms differ by 0.05 e or more.", "A Bader charge is not an oxidation state: in a salt it's usually smaller, and in an alloy it also counts how the atoms share the space.", "Our own script averages the atoms' charges, and gives any maximum of the density on a bond between two like atoms of a non-metal or metalloid to those atoms.", "Electrons between the atoms, as in an electride, count as an atom's unless the density has a maximum there.", "The values leave out spin–orbit coupling."], "values": {"mean_charges_e": {"La": 1.36, "Ir": -3.38, "Al": 1.35}, "charges_of_unlike_sites_e": {"Al1": 1.54, "Al2": 1.25}, "mean_basin_volumes_Å3": {"La": 22.9, "Ir": 33.5, "Al": 11.3}}, "structure": {"cell": {"a": 10.888, "b": 4.156, "c": 7.372, "beta": 118.45}, "sites": [["La", "4i", 0.36, 0, 0.2357], ["Ir", "4i", 0.3696, 0, 0.7924], ["Al", "2a", 0, 0, 0], ["Al", "4i", 0.153, 0, 0.4329]], "relaxed_in": "r²SCAN", "starting_structure": "a calculated one from the Alexandria database"}, "ground_state": {"method": "r²SCAN", "program": "our DFT code", "energy_above_hull_meV_per_atom": 15, "magnetic_order": "none"}, "repeats": [{"of": "Bader's analysis", "report": ["The program critic2 divided VASP's r²SCAN density of our DFT code's structure among the atoms by Bader's method.", "Bader charges, in e, as each element's mean: La +1.36, Ir −3.34 and Al +1.32.", "Where an element's atoms differ, their charges by site are: Al1 +1.51 and Al2 +1.23."]}], "run_times": {"this_property": ["Our DFT code, r²SCAN single point with Bader charges (7 atoms, 672 k-points): 12 s on 16 vCPUs (AMD EPYC)."]}}